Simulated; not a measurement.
{"formula": "Rb2IF7", "space_group": "C2/c", "property": "Bader charges", "method": {"name": "r²SCAN, with Bader's analysis of the density", "program": "our DFT code", "known_error": "In our tests on over 100 crystals, our DFT code's and VASP's mean charges of an element differed by 0.01 e in the median, and by about 0.3 e at most, in perchlorates, where our DFT code's match a calculation with all the electrons."}, "notes": ["A Bader charge is not an oxidation state: in a salt it's usually smaller, and in an alloy it also counts how the atoms share the space.", "Our own script averages the atoms' charges, and gives any maximum of the density on a bond between two like atoms of a non-metal or metalloid to those atoms.", "The values leave out spin–orbit coupling.", "The remaining notes are on the crystal's structure and ground state.", "The gap of a halide in r²SCAN is typically 25 to 35% too narrow, by our tests.", "With spin–orbit coupling a gap in r²SCAN is usually too narrow, so it needn't be nearer the real one than the gap without."], "caution": "The crystal's structure or ground state is in some doubt; see the notes after the results.", "structure": {"cell": {"a": 14.526, "b": 6.809, "c": 9.055, "beta": 130.62}, "sites": [["Rb", "8f", 0.1745, 0.0277, 0.2504], ["I", "4e", 0, 0.5519, 0.25], ["F", "4e", 0, 0.848, 0.25], ["F", "8f", 0.0776, 0.3684, 0.024], ["F", "8f", 0.1103, 0.3006, 0.4181], ["F", "8f", 0.1613, 0.38, 0.8251]], "relaxed_in": "r²SCAN", "starting_structure": "a calculated one from the Alexandria database"}, "values": {"mean_charges_e": {"Rb": 0.93, "I": 3.1, "F": -0.71}, "mean_basin_volumes_Å3": {"Rb": 26.2, "I": 11.4, "F": 15.2}}, "ground_state": {"method": "r²SCAN", "program": "our DFT code", "energy_above_hull_meV_per_atom": 5, "magnetic_order": "none"}, "notes_on_the_results": {"notes": ["The remaining notes are on the crystal's structure and ground state.", "The crystal's relaxation moved far from the starting structure.", "The crystal lies 5 meV per atom above another structure of this formula, one built by analogy with a form of Cs₂IF₇, in space group P-1."]}, "run_times": {"this_property": ["Our DFT code, r²SCAN single point with Bader charges (20 atoms, 135 k-points): 19 s on 16 vCPUs (AMD EPYC)."]}}